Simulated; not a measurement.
{"formula": "Mg30ZnNiO32", "space_group": "P4/mmm", "property": "orbital make-up of the electronic states", "method": {"name": "r²SCAN+U (U = 2.4 eV on Ni), with Löwdin's projections of the states", "program": "our DFT code", "known_error": "In our tests on eleven compounds of Cr to Ni, VASP's U, which acts on other orbitals than our DFT code's, gave the d states 1 to 9 points more of the valence edge, in one made the lowest empty state another band's, and moved the d states' centre up by up to 0.4 eV and the anion's p down by up to 0.6 in the five where those were compared, while another choice of orbitals often changes a share by 10 to 60% of itself."}, "notes": ["Our DFT code projects the states on free atoms' orbitals, made orthogonal by Löwdin's method, and our own script averages over energy, so counts and shares are approximate.", "A shell's centre is the mean energy of the middle 80% of its filled states, over all its element's atoms, and its marks are the means around their 10% and 90% points. Its count includes its share of the bonds, so a formally empty shell has one too.", "What a shell has below the lowest energy that is counted, as in the 2s bands of N, O and F, is left out, so its count can be short.", "In our tests against measurement (in arXiv:1505.05245 and arXiv:2007.11150), r²SCAN put the d states of Zn and Cd 1.6 to 3.2 eV too high.", "Energies are from the valence-band top, and states are counted down to −12 eV, or −17 for Zn 3d. A shell may have gaps between its marks, so its centre is a mean and needn't be a level. Weight in a distant band can pull a mark far out, and the centre too.", "The U lowers the filled states of the shell that it acts on and raises the empty ones, so these figures depend on its size.", "The shares of the highest filled and the lowest empty state are means over any states that are degenerate with them. Those within 0.3 eV can differ, since a flatter band nearby can outweigh that state.", "The rest of the states lies in shells that aren't named, such as most elements' outer s, or in no orbital, as between the atoms. Most metals' empty p shells aren't projected on, so their neighbours' counts and shares take in part of that weight.", "The remaining notes are on the crystal's structure and ground state.", "In our tests on oxides of divalent Mn or Ni, the gap in r²SCAN with a U was mostly too narrow, by up to 1.8 eV.", "r²SCAN+U can choose the wrong magnetic order, or give one to a crystal that really has none."], "caution": "The crystal's structure or ground state is in some doubt; see the notes after the results.", "values": {"filled_shells": {"Zn 3d": {"electrons_per_atom": 9.9, "centre_eV": -4.43, "lower_mark_eV": -5.1, "upper_mark_eV": -2.1}, "Ni 3d": {"electrons_per_atom": 8.2, "centre_eV": -2.49, "lower_mark_eV": -4.9, "upper_mark_eV": -0.6}, "O 2p": {"electrons_per_atom": 5.5, "centre_eV": -2.3, "lower_mark_eV": -4.3, "upper_mark_eV": -0.9}}, "shares_within_0.3_eV_of_the_valence_band_top_percent": {"O 2p": 77, "Ni 3d": 19, "Zn 3d": 1, "the rest": 3}, "shares_within_0.3_eV_of_the_conduction_band_bottom_percent": {"Ni 3d": 83, "O 2p": 13, "the rest": 4}, "shares_of_the_highest_filled_state_percent": {"O 2p": 77, "Ni 3d": 16, "Zn 3d": 5, "the rest": 2}, "shares_of_the_lowest_empty_state_percent": {"Ni 3d": 83, "O 2p": 12, "the rest": 5}, "other_spins_edge_below_the_valence_band_top_eV": 0.29, "other_spins_edge_above_the_conduction_band_bottom_eV": 0.64, "top_and_bottom_have_opposite_spins": true}, "structure": {"cell": {"a": 8.411, "c": 8.411}, "sites": [["Mg", "1a", 0, 0, 0], ["Mg", "1c", 0.5, 0.5, 0], ["Mg", "2e", 0, 0.5, 0.5], ["Mg", "2f", 0, 0.5, 0], ["Mg", "4j", 0.2501, 0.2501, 0], ["Mg", "4k", 0.2505, 0.2505, 0.5], ["Mg", "8s", 0.25, 0, 0.2502], ["Mg", "8t", 0.2505, 0.5, 0.2506], ["Zn", "1b", 0, 0, 0.5], ["Ni", "1d", 0.5, 0.5, 0.5], ["O", "2g", 0, 0, 0.2472], ["O", "2h", 0.5, 0.5, 0.2488], ["O", "4i", 0, 0.5, 0.25], ["O", "4l", 0.2502, 0, 0], ["O", "4m", 0.253, 0, 0.5], ["O", "4n", 0.2502, 0.5, 0], ["O", "4o", 0.249, 0.5, 0.5], ["O", "8r", 0.25, 0.25, 0.2504]], "relaxed_in": "r²SCAN+U (U = 2.4 eV on Ni)", "starting_structure": "a calculated one from the Materials Project"}, "ground_state": {"method": "r²SCAN+U", "program": "our DFT code", "energy_above_hull_meV_per_atom": 4, "magnetic_order": "ferromagnetic", "kind_of_order_is_decided_in_this_method": false}, "notes_on_the_results": {"notes": ["The remaining notes are on the crystal's structure and ground state.", "The magnetic order is undecided, since the lowest states are too close to rank with confidence. The spins lie 8.4 Å or more apart and hardly couple, so they would be paramagnetic at all but the lowest temperatures.", "The gap depends on the order: in r²SCAN+U and on the same k-points, another state, with opposed spins and no net moment, has a gap that is 0.07 eV wider."]}, "run_times": {"this_property": ["Our DFT code, r²SCAN+U single point with density of states (64 atoms, 3×3×3 k-mesh, 7×7×7 k-mesh for the density of states, spin-polarised): 2.6 min on 16 vCPUs (Intel Xeon)."]}}